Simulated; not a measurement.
{"formula": "HgV2Cl4", "space_group": "C2/m", "property": "magnetic ground state among collinear orders", "method": {"name": "r²SCAN+U+rVV10 (U = 1 eV on V)", "program": "dft", "known_error": "On oxides and halides with a U in our tests, it told rightly whether a magnet has a net moment or is an antiferromagnet in 158 of 184, missed measured ordered moments by 0.3 μB on average, and gave an order to 10 of 11 that really have none. Its competing phases and elements may have used any of our builds. Put on one zero, their energies agreed within 0.13 meV per atom in nine of ten, but about one magnetic run in fifty ended in another state."}, "notes": ["The moments are spins alone, and a site's is that within a sphere whose radius is about 0.4 of its atom's shortest bond.", "The values with spin–orbit coupling rest on a further run, with no atom moved and the spins started along c. All the others leave it out.", "In our tests on five chlorides and bromides, the gap in r²SCAN with a U was up to 1.5 eV too narrow."], "caution": "Some of these results are doubtful; see the notes after them.", "structure": {"cell": {"a": 18.851, "b": 3.536, "c": 6.236, "beta": 108.73}, "sites": [["Hg", "2a", 0, 0, 0], ["V", "4i", 0.2496, 0, 0.2495], ["Cl", "4i", 0.1716, 0, 0.8419], ["Cl", "4i", 0.3283, 0, 0.6558]], "relaxed_in": "r²SCAN+U+rVV10 (U = 1 eV on V)", "starting_structure": "a calculated one from the Alexandria database"}, "values": {"magnetic_order": "antiferromagnetic", "kind_of_order_is_decided_in_this_method": true, "net_moment_μB_per_formula_unit": 0.0, "site_moments_μB": {"V": [2.47, -2.47]}, "with_spin_orbit": {"sizes_of_spin_moments_μB": {"V": 2.47}}, "without_it_on_the_same_k_points": {"sizes_of_spin_moments_μB": {"V": 2.47}}, "list_of_orders": [{"order": "the ground state's order (spins opposed in all of the V–V pairs at 3.61 Å, half at 3.63 Å, half at 6.27 Å, none at 6.30 Å and all at 8.81 Å)", "energy_meV_per_magnetic_atom": -27}, {"order": "spins opposed in all of the V–V pairs at 3.61 Å, half at 3.63 Å, half at 6.27 Å, none at 6.30 Å and none at 8.81 Å", "energy_meV_per_magnetic_atom": -27}, {"order": "spins opposed in all of the V–V pairs at 3.61 Å, half at 3.63 Å, half at 6.27 Å, half at 6.30 Å and all at 8.81 Å", "energy_meV_per_magnetic_atom": -27}, {"order": "spins opposed in all of the V–V pairs at 3.61 Å, half at 3.63 Å, half at 6.27 Å, half at 6.30 Å and none at 8.81 Å", "energy_meV_per_magnetic_atom": -27}, {"order": "parallel spins", "energy_meV_per_magnetic_atom": 0}]}, "ground_state": {"method": "r²SCAN+U+rVV10", "program": "dft", "energy_above_hull_meV_per_atom": 82}, "notes_on_the_results": {"notes": ["By their coarse meshes of k-points, the list's energies can be several meV off.", "Spins are opposed in all of the V–V pairs at 3.54 Å and in half at 3.58 Å. The spins form (110) layers 1.7 Å apart, two up and two down.", "This is the lowest state found from 20 collinear starts. The list's distances and energies, per V, are from rougher runs with fewer k-points, on the structure relaxed from parallel spins. With the two compared states relaxed and with the full k-points, this state lies 39 meV per V below parallel spins. The list leaves out further states, from −27 up.", "By our own fit to the orders' energies, the couplings compete. So a non-collinear order, which this search leaves out, may be lower on the undistorted crystal, although this order's distortion can make up for that.", "In its magnetic order, a distortion strains the crystal by up to 0.6% and shifts atoms by up to 0.05 Å, which is averaged out in the structure that is given."]}}